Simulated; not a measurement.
{"material": "Bi(0001) on KBr(001) (rock salt structure)", "family": "metal films on oxides and halides", "design": {"metal": "Bi(0001)", "substrate": "KBr(001)"}, "interface": "Bi(0001) on KBr(001) (rock salt structure)", "metal_structure": "α-arsenic", "model": "A clean film on a clean face, at 0 K. It is strained to a common cell with at least six of its atoms to a layer, and never to a smaller one or a multiple of that, even where the two lattices match, so it usually meets the face at many different sites. The work of adhesion is the work to part them, or twice the metal's surface energy if that is less. The contact angle follows from it by the Young–Dupré equation.", "method": "r²SCAN+rVV10 with PAW, in the DFT code. The learned potential PET-MAD searched for the face's reconstruction and the film's placing, and DFT relaxed the lowest that it found, with the ceramic's lower half held and the film's outer layers rigid. There is no dipole correction. Each material's crystal, the ceramic's surface energy and the metal's were calculated once beforehand, and aren't among this design's timed runs. The crystals are from the DFT code, and a surface energy whose method isn't given above is from the DFT code.", "check_against_measurements": {"summary": "The work of adhesion was compared with published wetting, mostly read at second hand (Harding 1970, Ogino 1973, Li 1992, Gladkikh 2015, and others). Nearly all is of liquid drops, whose works were divided by 0.78, the median ratio of the liquids' measured tensions to the calculated surface energies. On 46 pairs, changes were 0.73 J/m² off, against 0.84 for predicting none, but changes of substrate alone were no better than predicting none, and Fe, Co and Ni on silica came out about 1 J/m² too low. So the least change is supported only for a change of metal. A single contact angle, fitted to all pairs, does better, at 0.60. Pairs that reacted in the laboratory were left out, though some are allowed here, such as Ti on MgO. The angle was not scored, and the height and the barrier are unchecked. Three pairs that were found later, on Y₂O₃ and BaTiO₃, were missed by 0.4 to 0.6 J/m², and leave those figures nearly as they are. Only 16 of the listed crystals were compared, so the rest are unchecked, as are films of Sb, Bi and compounds.", "properties": {"work of adhesion": {"bar": "missed, with an error in a change of 0.73 J/m² where at most 0.45 was allowed, and 73% of signs right where 80% were needed", "least_change_taken_as_resolved": "0.8 J/m²"}}, "failed": {"a work of adhesion's change between two substrates": "an error in a change of 0.68 J/m², against a bar of 0.45 and 0.60 for predicting no change"}}, "warnings": ["There is no spin–orbit coupling, which weakens the bonds of metallic bismuth, and lowers the conduction edge of a compound of lead or bismuth."], "work_of_adhesion_J_per_m2": 0.19, "work_to_part_J_per_m2": 0.19, "work_to_part_before_sides_relax_J_per_m2": 0.2, "work_to_part_by_PET_MAD_J_per_m2": 0.08, "given_back_as_sides_relax_J_per_m2": {"film": 0.0, "ceramic": 0.0}, "contact_angle_degrees": 112, "metal_surface_energy_J_per_m2": 0.31, "ceramic_surface_energy_mean_of_both_faces_J_per_m2": 0.19, "first_layer_above_highest_ceramic_atom_angstrom": 3.48, "first_layer_to_nearest_ceramic_atom": {"Bi–Br": {"least_angstrom": 3.69, "mean_angstrom": 3.98, "film_atoms": 6, "film_atoms_near_the_least": 5, "near_means_within_angstrom": 0.35}, "Bi–K": {"least_angstrom": 3.69, "mean_angstrom": 4.0, "film_atoms": 6, "film_atoms_near_the_least": 5, "near_means_within_angstrom": 0.35}}, "in_the_top_angstrom_of_a_cell_of_the_bare_face": "1 Br and 1 K", "area_angstrom2": 106.8, "film_principal_strains": [0.0225, -0.0161], "angle_as_laid_between_film_shortest_in_plane_bond_and_face_shortest_repeat_degrees": 0.0, "k_mesh": [6, 1, 1], "electron_barrier_with_HSE06_edges_eV": 2.7, "ceramic_HSE06_gap_on_its_mesh_eV": 5.69, "barrier_range_over_the_middle_atoms_eV": 0.09, "barrier_definition": "The bulk's HSE06 conduction edge, lined up on the electrostatic potential at the slab's middle atoms, less the slab's r²SCAN+rVV10 Fermi level. The range is the span of those atoms' line-ups. That span is between single sites of a thin, relaxed slab, and isn't the mean's error. In 173 test designs the innermost atoms alone moved the mean by at most about 0.25 eV.", "crystals": ["KBr is indexed in Fm-3m, with a = 6.537 Å, as DFT relaxed it. It started from the Crystallography Open Database's entry 9008650, which PET-MAD relaxed first.", "Bi is indexed in R-3m, with a = 4.521 Å, c = 12.034 Å, as DFT relaxed it. It started from the Crystallography Open Database's entry 9009658, which PET-MAD relaxed first."], "structure_relaxed_by_PET_MAD": {"cell_angstrom": [[4.622, 0.0, 0.0], [0.0, 23.11, 0.0], [0.0, 0.0, 31.134]], "elements": ["Br", "Br", "Br", "Br", "Br", "K", "K", "K", "K", "K", "Br", "Br", "Br", "Br", "Br", "K", "K", "K", "K", "K", "Br", "Br", "Br", "Br", "Br", "K", "K", "K", "K", "K", "Bi", "Bi", "Bi", "Bi", "Bi", "Bi", "Bi", "Bi", "Bi", "Bi", "Bi", "Bi", "Bi", "Bi", "Bi", "Bi", "Bi", "Bi", "Bi", "Bi", "Bi", "Bi", "Bi", "Bi", "Bi", "Bi", "Bi", "Bi", "Bi", "Bi", "Bi", "Bi", "Bi", "Bi", "Bi", "Bi"], "positions_angstrom": [[2.312, 2.307, 5.5], [2.312, 6.929, 5.5], [2.312, 11.551, 5.5], [2.312, 16.173, 5.5], [2.312, 20.795, 5.5], [0.002, 23.105, 5.517], [0.002, 4.617, 5.517], [0.002, 9.239, 5.517], [0.002, 13.861, 5.517], [0.002, 18.483, 5.517], [0.0, 0.0, 8.8], [0.0, 4.622, 8.8], [0.0, 9.244, 8.8], [0.0, 13.866, 8.8], [0.0, 18.488, 8.8], [2.311, 2.311, 8.8], [2.311, 6.933, 8.8], [2.311, 11.555, 8.8], [2.311, 16.177, 8.8], [2.311, 20.799, 8.8], [2.318, 2.307, 12.086], [2.28, 6.948, 12.104], [2.302, 11.566, 12.092], [2.307, 16.153, 12.078], [2.28, 20.773, 12.105], [-0.006, -0.025, 12.114], [-0.016, 4.636, 12.093], [-0.018, 9.258, 12.097], [-0.008, 13.858, 12.064], [-0.017, 18.459, 12.1], [6.343, 17.628, 15.821], [4.022, 13.764, 15.844], [6.348, 9.879, 15.825], [4.036, 6.05, 15.848], [6.336, 2.223, 15.835], [4.041, 21.48, 15.832], [4.029, 18.884, 17.424], [6.336, 15.036, 17.426], [4.031, 11.156, 17.411], [6.348, 7.3, 17.443], [4.028, 3.459, 17.453], [6.35, 22.736, 17.432], [6.341, 20.017, 20.01], [4.03, 16.165, 20.01], [6.341, 12.313, 20.01], [4.03, 8.462, 20.01], [6.341, 4.61, 20.01], [4.03, 0.758, 20.01], [6.341, 17.449, 21.622], [4.03, 13.597, 21.622], [6.341, 9.745, 21.622], [4.03, 5.894, 21.622], [6.341, 2.042, 21.622], [4.03, 21.301, 21.622], [4.03, 18.733, 24.021], [6.341, 14.881, 24.021], [4.03, 11.029, 24.021], [6.341, 7.178, 24.021], [4.03, 3.326, 24.021], [6.341, 22.584, 24.021], [6.341, 20.017, 25.634], [4.03, 16.165, 25.634], [6.341, 12.313, 25.634], [4.03, 8.462, 25.634], [6.341, 4.61, 25.634], [4.03, 0.758, 25.634]]}, "structure_relaxed_by_DFT": {"cell_angstrom": [[4.622, 0.0, 0.0], [0.0, 23.11, 0.0], [0.0, 0.0, 31.134]], "elements": ["Br", "Br", "Br", "Br", "Br", "K", "K", "K", "K", "K", "Br", "Br", "Br", "Br", "Br", "K", "K", "K", "K", "K", "Br", "Br", "Br", "Br", "Br", "K", "K", "K", "K", "K", "Bi", "Bi", "Bi", "Bi", "Bi", "Bi", "Bi", "Bi", "Bi", "Bi", "Bi", "Bi", "Bi", "Bi", "Bi", "Bi", "Bi", "Bi", "Bi", "Bi", "Bi", "Bi", "Bi", "Bi", "Bi", "Bi", "Bi", "Bi", "Bi", "Bi", "Bi", "Bi", "Bi", "Bi", "Bi", "Bi"], "positions_angstrom": [[2.312, 2.307, 5.5], [2.312, 6.929, 5.5], [2.312, 11.551, 5.5], [2.312, 16.173, 5.5], [2.312, 20.795, 5.5], [0.002, 23.105, 5.517], [0.002, 4.617, 5.517], [0.002, 9.239, 5.517], [0.002, 13.861, 5.517], [0.002, 18.483, 5.517], [0.0, 0.0, 8.8], [0.0, 4.622, 8.8], [0.0, 9.244, 8.8], [0.0, 13.866, 8.8], [0.0, 18.488, 8.8], [2.311, 2.311, 8.8], [2.311, 6.933, 8.8], [2.311, 11.555, 8.8], [2.311, 16.177, 8.8], [2.311, 20.799, 8.8], [2.35, 2.321, 12.023], [2.296, 6.951, 12.118], [2.327, 11.578, 12.108], [2.335, 16.162, 12.08], [2.287, 20.792, 12.133], [0.012, -0.001, 12.069], [0.013, 4.638, 12.046], [-0.01, 9.259, 12.071], [0.032, 13.87, 11.995], [-0.011, 18.485, 12.085], [6.336, 17.571, 15.59], [4.0, 13.715, 15.624], [6.341, 9.828, 15.583], [4.023, 6.006, 15.631], [6.316, 2.155, 15.651], [4.034, 21.437, 15.613], [4.024, 18.834, 17.21], [6.314, 14.985, 17.215], [4.026, 11.098, 17.189], [6.335, 7.258, 17.233], [4.005, 3.418, 17.265], [6.343, 22.662, 17.25], [6.337, 20.042, 19.696], [4.026, 16.19, 19.696], [6.337, 12.338, 19.696], [4.026, 8.487, 19.696], [6.337, 4.635, 19.696], [4.026, 0.783, 19.696], [6.337, 17.474, 21.309], [4.026, 13.622, 21.309], [6.337, 9.77, 21.309], [4.026, 5.919, 21.309], [6.337, 2.067, 21.309], [4.026, 21.326, 21.309], [4.026, 18.758, 23.707], [6.337, 14.906, 23.707], [4.026, 11.054, 23.707], [6.337, 7.203, 23.707], [4.026, 3.351, 23.707], [6.337, 22.61, 23.707], [6.337, 20.042, 25.32], [4.026, 16.19, 25.32], [6.337, 12.338, 25.32], [4.026, 8.487, 25.32], [6.337, 4.635, 25.32], [4.026, 0.783, 25.32]]}, "run_times": ["search of a film's placings with PET-MAD (66 atoms): 26 s on 16 vCPUs (AMD EPYC).", "r²SCAN+rVV10 relaxation of a slab, 5 runs (30 to 66 atoms): 22 to 83 s each on 16 vCPUs (AMD EPYC).", "r²SCAN+rVV10 relaxation of a joined cell (66 atoms): 104 s on 16 vCPUs (Intel Xeon).", "r²SCAN+rVV10 relaxation of a bare slab, 2 runs (30 atoms): 40 to 64 s each on 16 vCPUs (Intel Xeon).", "r²SCAN+rVV10 relaxation of a bare film in the DFT code, 2 runs (36 atoms): 78 to 116 s each on 16 vCPUs (Intel Xeon).", "r²SCAN+rVV10 single point of a crystal (2 atoms): 8 s on 16 vCPUs (Intel Xeon).", "HSE06 single point of a crystal (2 atoms): 5 s on 16 vCPUs (Intel Xeon).", "r²SCAN+rVV10 single point of a joined cell (66 atoms): 58 s on 16 vCPUs (Intel Xeon)."]}